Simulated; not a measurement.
{"formula": "VWCr3", "space_group": "Cmcm", "property": "Bader charges", "method": {"name": "r²SCAN, with Bader's analysis of the density", "program": "our DFT code", "known_error": "In our tests on over 100 crystals, our DFT code's and VASP's mean charges of an element differed by 0.01 e in the median, and by about 0.3 e at most, in perchlorates, where our DFT code's match a calculation with all the electrons."}, "notes": ["A Bader charge is not an oxidation state: in a salt it's usually smaller, and in an alloy it also counts how the atoms share the space.", "Our own script averages the atoms' charges, and gives any maximum of the density on a bond between two like atoms of a non-metal or metalloid to those atoms.", "Electrons between the atoms, as in an electride, count as an atom's unless the density has a maximum there.", "The values leave out spin–orbit coupling.", "The remaining notes are on the crystal's structure and ground state.", "r²SCAN puts the magnetic metals Cr, Fe and Co too low in energy beside many of their compounds, so one that has been made can seem unstable, most of all where that element is among its competing phases.", "r²SCAN can give a metal moments that are too large, or that the real one lacks, and can choose the wrong order."], "values": {"mean_charges_e": {"V": 0.73, "W": -0.78, "Cr": 0.02}, "mean_basin_volumes_Å3": {"V": 10.6, "W": 18.6, "Cr": 12.2}}, "structure": {"cell": {"a": 4.196, "b": 14.929, "c": 4.196}, "sites": [["V", "4c", 0, 0.1503, 0.25], ["W", "4c", 0, 0.3488, 0.25], ["Cr", "4c", 0, 0.5486, 0.25], ["Cr", "4c", 0, 0.7502, 0.25], ["Cr", "4c", 0, 0.9519, 0.25]], "relaxed_in": "r²SCAN", "starting_structure": "a calculated one from the Alexandria database"}, "ground_state": {"method": "r²SCAN", "program": "our DFT code", "energy_above_hull_meV_per_atom": 101, "magnetic_order": "antiferromagnetic"}, "run_times": {"this_property": ["Our DFT code, r²SCAN single point with Bader charges (20 atoms, 336 k-points, spin-polarised): 2.6 min on 16 vCPUs (Intel Xeon)."]}}